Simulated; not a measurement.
{"formula": "C18H14N4S3", "space_group": "C2/c", "property": "spin–orbit splittings at the band edges", "method": {"name": "r²SCAN with spin–orbit coupling", "program": "dft", "known_error": "In our tests on 11 semiconductors with no atom heavier than tellurium, r²SCAN's split-off energies were typically 5% under the measured ones (in Carrier and Wei, arXiv:cond-mat/0403409), while its gaps are usually too narrow, and its spin splittings have had only one test against measurement (Sakano et al., arXiv:1205.3005)."}, "notes": ["The bands, and so the gap, were made self-consistent with spin–orbit coupling, with no atom moved.", "The crystal has an inversion, which with time reversal keeps every level twofold, so no band's spins are split.", "Coordinates of k are in the reciprocal axes of the conventional cell."], "caution": "The crystal's structure or ground state is in some doubt; see the notes after the results.", "values": {"r²SCAN_gap_without_the_coupling_eV": 1.85, "r²SCAN_gap_with_the_coupling_eV": 1.85, "valence_top_at": "zone-boundary point k = (0, 1, 0)", "conduction_bottom_at": "near k = (0.04, 0.71, −0.04)", "valence_spin_splitting_meV": 0, "valence_spin_splitting_coefficient_α_eV_Å": 0, "conduction_spin_splitting_meV": 0, "conduction_spin_splitting_coefficient_α_eV_Å": 0}, "structure": {"cell": {"a": 13.645, "b": 12.056, "c": 11.913, "beta": 124}, "sites": [["C", "8f", 0.0089, 0.2265, 0.3907], ["C", "8f", 0.0353, 0.4177, 0.3219], ["C", "8f", 0.0425, 0.3787, 0.8224], ["C", "8f", 0.079, 0.4808, 0.8932], ["C", "8f", 0.0859, 0.1237, 0.4302], ["C", "8f", 0.1401, 0.3765, 0.542], ["C", "8f", 0.1473, 0.4909, 0.532], ["C", "8f", 0.1964, 0.3368, 0.6758], ["C", "8f", 0.2478, 0.4225, 0.7664], ["H", "8f", 0.0304, 0.231, 0.0506], ["H", "8f", 0.034, 0.0509, 0.4209], ["H", "8f", 0.0643, 0.2243, 0.2153], ["H", "8f", 0.119, 0.1106, 0.3664], ["H", "8f", 0.1626, 0.1289, 0.5349], ["H", "8f", 0.1993, 0.2519, 0.7063], ["H", "8f", 0.204, 0.0823, 0.1246], ["N", "8f", 0.0728, 0.3309, 0.4137], ["N", "8f", 0.0744, 0.2771, 0.8755], ["S", "4e", 0, 0.8091, 0.25], ["S", "8f", 0.227, 0.4499, 0.1894]], "relaxed_in": "r²SCAN+rVV10", "starting_structure": "a measured one from the Crystallography Open Database"}, "ground_state": {"method": "r²SCAN+rVV10", "program": "dft", "energy_above_hull_meV_per_atom": 233, "magnetic_order": "none"}, "notes_on_the_results": {"notes": ["Without the coupling, neither edge is a threefold level that lies clear of the other bands, so no split-off energy is given.", "The remaining notes are on the crystal's structure and ground state.", "In our tests on crystals of molecules, so narrow a gap in r²SCAN+rVV10 was typically 25 to 40% narrower than HSE06's, which may itself be too narrow."]}, "run_times": {"this_property": ["r²SCAN single point, 2 runs (78 atoms): 9 s (12 k-points) and 19 s (45 k-points) on 16 vCPUs (Intel Xeon).", "r²SCAN single point with band energies, 2 runs (78 atoms, 12 k-points): 17 s (bands at 16 k-points) and 22 s (bands at 59 k-points) on 16 vCPUs.", "r²SCAN+SOC single point with band energies (78 atoms, 12 k-points, with a search for the band edges over many further k-points): 40 s on 16 vCPUs (Intel Xeon).", "Together these used 29 vCPU-minutes."]}}